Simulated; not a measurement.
{"material": "amorphous SiO₂/largely crystalline HfO₂ with an oxide layer of 50% Nb and 50% W", "family": "dipole layers between amorphous silica and largely crystalline hafnia", "design": {"dopant": "W", "codopant": "Nb", "share": 50}, "added_cations_1e14_per_cm2": {"Nb": 3.63, "W": 3.63}, "method": "Learned potentials made this structure. NEP89 quenched the two films, and PET-MAD relaxed them, and then, with every mass set to 25 u, melted the middle of the stack at 5000 K, held it at 3200 K for 4.5 ps, cooled it to 1400 K in 9 ps and then to 100 K, and relaxed it. r²SCAN at 500 eV (PAW, Γ point, dipole correction) then relaxed it for up to 12 steps, towards 0.12 eV/Å. Atoms tagged 0 stayed where the potentials put them, and those tagged 2 moved as one body. The undoped stacks' and crystalline oxides' values were calculated beforehand in the DFT code, with the same PAW files. A threshold shift is the vacuum step of a blank, which is the same stack with a layer of HfO₂, less this stack's.", "check_against_measurements": "This method missed its check: for six elements, differences between mean shifts were 0.32 V off, where 0.25 was allowed and predicting no change gives 0.44. That supports a large change's direction, and not its size. The other quantities are unchecked. No measured shift was compared for Nb. No measured shift was compared for W.", "limits": "There is no silicon channel, gate metal or fixed charge, and the layer was put at the interface by hand. The potentials have no explicit long-range electrostatics. PET-MAD's energies favour large dipoles more than r²SCAN's do, so it probably exaggerates differences between layers. The slab's free faces can set its gap. The melt's height is fixed by an assumed volume for each oxide, which the added thickness mostly repeats.", "note": "This is one small glass. Its step scatters from glass to glass by 0.6 to 1.2 V, depending on the layer, so only the mean of many is a prediction. A state's shares are as the DFT code divides it among the atoms, and another division would give other shares.", "zero_of_the_shifts": "The blank only adds HfO₂ to HfO₂, which should shift nothing, yet its vacuum step lies 0.26 ± 0.05 V from that of the stack with no layer, for an unknown cause. So the zero of these shifts is unsure by about that much, and those from the blank were mostly more negative than the measured ones. This layer's mean shift is negative from the blank and positive from the stack with no layer, so the calculation doesn't show which way it moves a threshold.", "threshold_shift_of_all_cells_V": {"mean": -0.251, "standard_error": 0.067, "cells": 125, "mean_from_the_stack_with_no_layer": 0.015}, "r2SCAN": {"vacuum_step_hafnia_less_silica_eV": -1.535, "slab_gap_eV": 3.033, "highest_filled_state_shares": {"Si": 0.0, "O": 0.96, "Hf": 0.03, "Nb": 0.0, "W": 0.01}, "lowest_empty_state_shares": {"Si": 0.01, "O": 0.35, "Hf": 0.03, "Nb": 0.32, "W": 0.3}, "threshold_shift_V": 0.914, "largest_force_left_eV_per_angstrom": 0.102, "dopants": {"Nb": {"effective_coordination_number": 4.7, "oxygen_bond_angstrom": 1.92, "share_of_its_oxygens_on_Si": 0.42, "share_of_its_oxygens_on_Hf": 0.42}, "W": {"effective_coordination_number": 4.0, "oxygen_bond_angstrom": 1.796, "share_of_its_oxygens_on_Si": 0.12, "share_of_its_oxygens_on_Hf": 0.53}}, "Si_O_Si_bridges": 43, "oxygens_on_one_Si": 10, "O_O_bonds": 0}, "structure_from_the_learned_potentials": {"cell_angstrom": [10.5, 10.5, 31.0], "elements": "Si O O Si Si O O O O Si O O O Si O Si O Si O O O O Si O Si Si Si Si O O Si O O O Si Si Si Si O O O O Si O O O Si O O O O O O O O Si O O O O O O O O O Si O Si O Si O Si O O O Hf O O Hf O Hf Hf Hf O O Hf Hf O Hf O O O Hf O Hf O O O O O Hf Hf O O Hf O Hf O O O O O O Hf Hf O O Hf O O O O O Hf O Hf O O O Hf O Hf O O O Hf Hf O O Hf O O O O O O O O O O O O Nb O Nb Nb O W Nb W O O W O O O O O O O O O W O", "tags": "011110101110101011011100011100110011010010000101001111111101111000100001212211212121211222211211112122212211112111122122121122222212211212112121111111111111111111111111111111", "positions_angstrom": [[6.169, 8.598, 8.812], [2.65, 9.333, 10.226], [9.696, 3.217, 9.924], [1.591, 8.053, 10.113], [8.476, 6.279, 12.041], [3.147, 6.063, 7.053], [3.653, 3.57, 12.104], [7.966, 6.501, 6.31], [5.559, 7.898, 10.176], [8.029, 0.649, 14.522], [2.617, 3.719, 16.314], [3.481, 0.656, 8.473], [1.461, 8.585, 17.648], [1.668, 5.991, 7.743], [6.924, 6.031, 11.642], [1.436, 3.488, 6.444], [4.54, 4.618, 14.256], [4.456, 8.936, 13.474], [7.749, 8.847, 9.004], [5.27, 3.69, 17.506], [4.815, 0.743, 10.503], [3.259, 7.913, 13.786], [9.06, 3.06, 6.79], [9.16, 4.525, 7.434], [2.323, 1.757, 8.661], [10.231, 3.648, 11.396], [3.736, 4.983, 12.871], [2.56, 2.94, 11.122], [2.502, 4.258, 5.431], [5.231, 5.897, 5.653], [9.099, 8.047, 9.576], [9.375, 4.932, 11.894], [0.892, 1.212, 9.182], [1.892, 6.64, 9.223], [5.653, 7.039, 11.563], [9.496, 0.868, 12.137], [6.396, 6.218, 6.797], [1.971, 7.175, 13.147], [6.425, 4.864, 7.734], [9.197, 1.808, 7.823], [8.577, 6.875, 13.547], [5.918, 7.503, 7.653], [6.14, 3.351, 7.157], [2.119, 2.193, 7.108], [5.834, 2.175, 8.227], [2.958, 2.965, 9.545], [3.899, 4.96, 6.081], [5.673, 8.12, 12.773], [10.445, 3.09, 5.85], [4.702, 3.563, 6.408], [3.186, 10.003, 19.432], [3.826, 10.028, 12.502], [1.309, 3.96, 11.27], [10.284, 2.3, 12.306], [4.386, 6.055, 11.838], [3.403, 0.063, 11.071], [2.403, 1.329, 11.386], [10.066, 10.017, 12.846], [7.493, 2.953, 6.275], [0.634, 6.097, 16.676], [8.919, 7.532, 11.102], [0.136, 8.66, 9.605], [5.099, 1.195, 21.389], [9.209, 6.753, 8.641], [0.376, 6.528, 6.823], [5.028, 0.92, 8.892], [1.636, 7.436, 11.597], [9.854, 1.72, 9.306], [5.696, 10.062, 8.392], [9.309, 6.097, 7.193], [1.32, 4.409, 7.804], [8.704, 0.301, 17.208], [7.302, 10.15, 23.751], [0.684, 7.618, 13.944], [2.048, 2.414, 25.517], [5.552, 3.786, 24.041], [7.825, 4.86, 19.302], [8.836, 3.607, 17.397], [3.804, 6.369, 25.144], [2.412, 8.809, 21.979], [2.052, 3.784, 24.044], [7.126, 1.441, 21.616], [9.051, 9.036, 24.044], [2.547, 5.224, 18.464], [5.554, 5.224, 25.568], [7.341, 4.82, 21.304], [10.429, 7.382, 21.254], [7.3, 7.624, 23.56], [0.304, 6.371, 25.144], [0.299, 7.623, 23.56], [9.052, 7.666, 25.517], [5.284, 8.843, 21.901], [9.968, 7.577, 17.899], [5.553, 10.474, 25.567], [1.632, 4.926, 20.226], [3.674, 4.947, 20.847], [1.72, 6.366, 21.596], [0.19, 6.229, 19.502], [2.049, 7.664, 25.519], [8.472, 6.522, 17.143], [2.051, 9.035, 24.046], [7.303, 6.371, 25.143], [3.796, 7.623, 23.561], [1.874, 3.598, 21.882], [0.302, 1.122, 25.142], [0.302, 10.149, 23.754], [0.586, 1.996, 21.445], [5.72, 6.232, 17.693], [2.437, 1.189, 21.627], [3.641, 7.391, 19.598], [0.298, 2.372, 23.558], [7.193, 10.184, 17.066], [6.741, 1.403, 15.199], [9.314, 10.079, 20.066], [7.234, 8.057, 21.158], [9.052, 10.474, 25.567], [3.795, 2.372, 23.558], [3.717, 10.136, 21.359], [0.303, 4.9, 23.754], [2.052, 10.473, 25.568], [7.258, 2.708, 20.146], [5.549, 2.416, 25.513], [5.916, 6.394, 21.358], [3.852, 6.835, 21.568], [2.054, 5.223, 25.569], [3.802, 1.122, 25.142], [9.049, 2.416, 25.513], [3.802, 4.899, 23.754], [5.549, 7.665, 25.516], [9.052, 3.786, 24.042], [8.576, 6.43, 21.526], [7.302, 1.122, 25.14], [3.801, 10.148, 23.754], [8.908, 3.754, 21.965], [3.254, 2.764, 19.385], [5.551, 9.036, 24.043], [3.856, 2.897, 21.347], [7.297, 2.375, 23.557], [5.689, 3.659, 21.984], [7.316, 5.042, 17.251], [9.053, 5.224, 25.567], [9.122, 8.92, 21.939], [7.303, 4.901, 23.752], [9.243, 1.153, 21.461], [7.316, 10.18, 20.693], [0.525, 8.87, 20.031], [7.847, 9.569, 14.328], [0.591, 0.777, 19.72], [9.759, 9.782, 17.936], [4.828, 1.02, 17.844], [6.984, 4.198, 15.383], [3.492, 6.716, 16.481], [8.884, 3.164, 19.137], [6.1, 8.293, 19.326], [3.828, 2.642, 17.577], [5.497, 0.189, 16.306], [4.973, 9.739, 14.762], [4.862, 7.672, 18.277], [9.472, 8.467, 14.128], [2.285, 5.482, 16.744], [0.173, 3.384, 19.88], [8.673, 8.106, 19.569], [5.673, 3.178, 14.665], [9.22, 0.745, 10.497], [8.681, 1.288, 18.538], [4.476, 1.944, 15.551], [9.687, 8.397, 15.892], [9.134, 0.877, 15.754], [6.074, 2.809, 13.072], [2.092, 0.866, 17.402], [4.667, 9.042, 17.151], [8.201, 1.27, 13.059], [1.618, 10.122, 18.555], [2.319, 5.588, 13.393]]}, "structure_after_r2SCAN": {"cell_angstrom": [10.5, 10.5, 31.0], "elements": "Si O O Si Si O O O O Si O O O Si O Si O Si O O O O Si O Si Si Si Si O O Si O O O Si Si Si Si O O O O Si O O O Si O O O O O O O O Si O O O O O O O O O Si O Si O Si O Si O O O Hf O O Hf O Hf Hf Hf O O Hf Hf O Hf O O O Hf O Hf O O O O O Hf Hf O O Hf O Hf O O O O O O Hf Hf O O Hf O O O O O Hf O Hf O O O Hf O Hf O O O Hf Hf O O Hf O O O O O O O O O O O O Nb O Nb Nb O W Nb W O O W O O O O O O O O O W O", "tags": "011110101110101011011100011100110011010010000101001111111101111000100001212211212121211222211211112122212211112111122122121122222212211212112121111111111111111111111111111111", "positions_angstrom": [[6.169, 8.598, 8.812], [2.652, 9.333, 10.184], [9.67, 3.218, 9.913], [1.573, 8.072, 10.083], [8.442, 6.313, 12.028], [3.147, 6.063, 7.053], [3.591, 3.597, 12.112], [7.966, 6.501, 6.31], [5.537, 7.926, 10.176], [7.798, 0.703, 14.452], [2.333, 3.907, 16.347], [3.481, 0.656, 8.473], [1.06, 8.726, 17.728], [1.668, 5.991, 7.743], [6.891, 6.069, 11.621], [1.436, 3.488, 6.444], [4.373, 4.712, 14.252], [4.384, 8.931, 13.463], [7.749, 8.847, 9.004], [4.983, 3.922, 17.605], [4.806, 0.745, 10.502], [3.186, 7.912, 13.769], [9.06, 3.06, 6.79], [9.16, 4.525, 7.434], [2.323, 1.757, 8.661], [10.176, 3.662, 11.39], [3.615, 5.042, 12.833], [2.527, 2.942, 11.111], [2.502, 4.258, 5.431], [5.231, 5.897, 5.653], [9.098, 8.056, 9.562], [9.343, 4.966, 11.874], [0.892, 1.212, 9.182], [1.892, 6.64, 9.223], [5.608, 7.057, 11.557], [9.399, 0.901, 12.136], [6.396, 6.218, 6.797], [1.862, 7.236, 13.135], [6.425, 4.864, 7.734], [9.197, 1.808, 7.823], [8.515, 6.911, 13.532], [5.918, 7.503, 7.653], [6.14, 3.351, 7.157], [2.119, 2.193, 7.108], [5.834, 2.175, 8.227], [2.954, 2.97, 9.542], [3.899, 4.96, 6.081], [5.614, 8.121, 12.785], [10.445, 3.09, 5.85], [4.702, 3.563, 6.408], [2.737, 10.201, 19.462], [3.782, 10.026, 12.48], [1.259, 3.932, 11.256], [10.176, 2.333, 12.327], [4.328, 6.08, 11.808], [3.384, 0.062, 11.044], [2.388, 1.331, 11.372], [9.964, 10.071, 12.876], [7.493, 2.953, 6.275], [0.18, 6.164, 16.767], [8.92, 7.553, 11.09], [0.127, 8.68, 9.56], [4.638, 1.389, 21.464], [9.209, 6.753, 8.641], [0.376, 6.528, 6.823], [5.028, 0.92, 8.892], [1.541, 7.528, 11.589], [9.854, 1.72, 9.306], [5.696, 10.062, 8.392], [9.309, 6.097, 7.193], [1.32, 4.409, 7.804], [8.344, 0.507, 17.196], [6.811, 10.339, 23.779], [0.601, 7.687, 13.972], [1.558, 2.604, 25.544], [5.062, 3.975, 24.069], [7.336, 5.068, 19.359], [8.424, 3.846, 17.494], [3.313, 6.559, 25.172], [1.933, 9.019, 22.001], [1.561, 3.974, 24.071], [6.662, 1.667, 21.628], [8.561, 9.226, 24.072], [2.103, 5.365, 18.533], [5.064, 5.414, 25.595], [6.843, 5.074, 21.345], [9.955, 7.6, 21.3], [6.81, 7.814, 23.587], [-0.187, 6.56, 25.172], [-0.192, 7.812, 23.587], [8.561, 7.855, 25.545], [4.8, 9.037, 21.926], [9.563, 7.742, 17.944], [5.063, 10.664, 25.594], [1.146, 5.136, 20.281], [3.187, 5.152, 20.895], [1.24, 6.576, 21.641], [-0.287, 6.424, 19.55], [1.558, 7.854, 25.547], [8.027, 6.773, 17.187], [1.56, 9.224, 24.073], [6.813, 6.56, 25.171], [3.306, 7.812, 23.588], [1.4, 3.791, 21.912], [-0.188, 1.311, 25.169], [-0.189, 10.338, 23.781], [0.129, 2.176, 21.467], [5.288, 6.523, 17.644], [1.981, 1.393, 21.649], [3.186, 7.578, 19.602], [-0.192, 2.562, 23.585], [6.827, 10.408, 17.03], [6.448, 1.462, 15.016], [8.844, 10.284, 20.071], [6.754, 8.288, 21.161], [8.561, 10.664, 25.595], [3.305, 2.562, 23.586], [3.253, 10.345, 21.383], [-0.187, 5.09, 23.782], [1.562, 10.663, 25.596], [6.754, 2.848, 20.092], [5.059, 2.605, 25.54], [5.435, 6.62, 21.364], [3.364, 7.054, 21.578], [1.564, 5.412, 25.596], [3.312, 1.311, 25.17], [8.559, 2.605, 25.541], [3.312, 5.089, 23.782], [5.059, 7.855, 25.543], [8.562, 3.976, 24.069], [8.097, 6.654, 21.558], [6.812, 1.312, 25.168], [3.311, 10.338, 23.782], [8.366, 3.922, 21.967], [2.936, 2.926, 19.392], [5.061, 9.226, 24.071], [3.397, 3.096, 21.367], [6.807, 2.564, 23.584], [5.227, 3.861, 22.004], [6.888, 5.279, 17.333], [8.563, 5.414, 25.595], [8.644, 9.137, 21.969], [6.812, 5.091, 23.779], [8.778, 1.372, 21.457], [6.851, 10.397, 20.717], [0.041, 9.057, 20.058], [7.711, 9.616, 14.304], [0.157, 0.953, 19.753], [9.355, 9.958, 17.932], [4.473, 1.205, 17.835], [6.758, 4.31, 15.468], [2.985, 6.949, 16.574], [8.41, 3.346, 19.211], [5.609, 8.553, 19.326], [3.56, 2.85, 17.597], [5.147, 0.379, 16.249], [4.856, 9.757, 14.76], [4.384, 7.928, 18.26], [9.362, 8.526, 14.132], [1.86, 5.635, 16.813], [-0.281, 3.572, 19.936], [8.19, 8.326, 19.585], [5.564, 3.306, 14.601], [9.2, 0.752, 10.488], [8.292, 1.482, 18.526], [4.264, 2.128, 15.543], [9.518, 8.488, 15.896], [8.813, 1.04, 15.741], [6.123, 3.112, 13.018], [1.646, 1.002, 17.387], [4.2, 9.302, 17.127], [8.051, 1.291, 12.984], [1.169, 10.304, 18.568], [2.176, 5.635, 13.288]]}, "run_times": ["melt and quench of 2 cells with the learned potential PET-MAD, 64 runs (174 atoms): 2,181 to 5,642 s each on 4 vCPUs (AMD EPYC, Intel Xeon).", "r²SCAN relaxation, 128 runs (174 atoms): 111 to 949 s each on 16 vCPUs (AMD EPYC, Intel Xeon).", "HSE06 single point, 4 runs (174 atoms): 442 to 530 s each on 16 vCPUs (AMD EPYC)."]}